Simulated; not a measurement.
{"formula": "Y4RuCu2Zn", "space_group": "R-3m", "property": "Mössbauer parameters", "of": {"nucleus": "99Ru"}, "method": {"name": "r²SCAN", "program": "dft", "known_error": "In our tests its isomer shifts missed 11 measured ones by 0.06 mm/s on average, of a range of 1.9."}, "notes": ["The parameters are for atoms at rest. Velocities are for the γ ray of 89.4 keV. The coupling is eQVzz, for the excited level's tabulated quadrupole moment Q of +231 mb (Stone, IAEA, INDC(NDS)-0833, 2021).", "The isomer shift is against Ru metal, from the density at the nucleus by a straight line that is fitted to the measured shifts of 11 sites. Four of those are complex ions, which we calculated in salts of our own choice. We haven't compared this nucleus's calculated couplings with measured ones."], "values": {"sites": {"Ru": {"isomer_shift_mm_per_s": 0.11, "quadrupole_coupling_mm_per_s": 0.17, "Vzz_1e21_V_per_m2": 2.15, "asymmetry": 0, "Vzz_axis": "along c (towards a neighbouring Y)"}}}, "structure": {"cell": {"a": 4.917, "c": 23.98}, "sites": [["Y", "6c", 0, 0, 0.1205], ["Y", "6c", 0, 0, 0.3712], ["Ru", "3a", 0, 0, 0], ["Cu", "6c", 0, 0, 0.2476], ["Zn", "3b", 0, 0, 0.5]], "relaxed_in": "r²SCAN", "starting_structure": "a calculated one from the Alexandria database"}, "ground_state": {"method": "r²SCAN", "program": "dft", "energy_above_hull_meV_per_atom": 10, "magnetic_order": "none"}, "notes_on_the_results": {"notes": ["By Löwdin's projections, Ru's d orbitals hold 7.62 electrons, and dxy + dx²−y² − (dxz + dyz)/2 − dz² is +0.03, with z along the axis of Vzz. These counts move charge from anions to cations, so they compare only between sites with like neighbours, and to about 0.03 electron. A positive imbalance makes Vzz more positive, but uneven p orbitals, which aren't counted, often outweigh it."]}, "run_times": {"this_property": ["r²SCAN single point with electric field gradients, 2 runs (8 atoms): 8 s (1,323 k-points) and 22 s (2,704 k-points) on 16 vCPUs (AMD EPYC).", "r²SCAN single point (8 atoms, 500 k-points): 14 s on 4 vCPUs (AMD EPYC).", "Together these used 8.9 vCPU-minutes."]}}